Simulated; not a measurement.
{"subject": "A step of wet etching: the B–N bond of B(OH)₂–NHSiH₃, attacked in water by water, with 3 further water molecules", "context": "The cluster is a free molecule that stands for one site of SiBN, with no lattice to hold it. The etchant is met in rinses and every aqueous bath. Clusters and etchants are crossed systematically, so this needn't be a workable etch, and one step's rate isn't a film's etch rate.", "cluster_smiles": "O[B:1](O)[NH:2][SiH3]", "etchant_smiles": "[OH2:3]", "numbered_atoms": "1 is the centre, 2 leaves it, and 3 or an atom like it attacks. Protons on N, O, S and halogens are free to move, so the names are of the starting forms.", "total_charge": 0, "method": {"search": "A learned potential (OrbMol-v2), with a correction for the solvent that we fitted to DFT, searched at random for the complexes, intermediates and saddles, with protons passing directly or by way of the other molecules. It kept only paths on which the named etchant breaks the named bond, though a water may bind the centre too, and which leave the cluster's other bonds whole. So an attack by another of the molecules, on another bond or on a capping group may be faster. Most of that search ran on a quicker network that we taught to copy the potential, which then refined the lowest. All structures are closed shells, so no path by way of radicals, or of the solid's own electrons and holes, was searched.", "structures_and_vibrations": "B3LYP-D4 in PySCF, in a C-PCM continuum of water with SMD's radii (but at least 2 Å for metals), then converged the lowest candidates, followed each saddle downhill to both its ends by relaxations in short steps, and gave the vibrations, by differences of its forces. Its basis is def2-SVP on H to F, and def2-TZVP on heavier atoms without the main groups' f functions, with diffuse functions on N, chalcogens and halogens. Every structure, vibration and energy here is from DFT or beyond. ", "energies": "Final energies are single points by PySCF, in the def2-TZVPD basis with density fitting, in SMD's continuum of water at 25 °C, with SMD18's radii for Br and I and at least 2 Å for each metal. Elements past Kr have def2's scalar-relativistic core potentials, and there is no other relativity, no spin–orbit coupling and no counterpoise correction. The second continuum is C-PCM, with 1.2 times the van der Waals radii (1.32 Å for H, and at least 2.4 Å for metals) and no surface tensions. The values in a vacuum are on the same structures. There most ions with two or more negative charges don't bind their last electrons, which only the basis holds in. CCSD(T) is a composite estimate of its basis limit in a vacuum, with ωB97M-V's solvation energy added: Hartree–Fock in quadruple zeta, MP2's correlation extrapolated from triple and quadruple zeta (both by PySCF), and Psi4's DLPNO-CCSD(T) less its local MP2 in triple zeta, with its normal cut-offs, but for a tight one on pairs and looser ones on triples. The bases are jun-cc-pV(n+d)Z for H, B to F and Al to Cl, cc-pwCVnZ for the d block, and aug-cc-pwCVnZ less its highest diffuse shell for the heavier p block, with core potentials from Cu on. The d block's outer cores and the heavier p block's d shells are correlated, and other cores are frozen. On 14 small reactions of ours, the local approximation was 0.014 eV (0.6% of their mean size) from canonical CCSD(T) on average, and at most 0.04 eV (3%), and bound every complex a little too weakly.", "charges_and_bond_orders": "Charges, Wiberg's bond orders (both in intrinsic atomic orbitals) and frontier levels are ωB97M-V's in SMD. Atoms are numbered by their lines in that point's own structure, and angles are in degrees.", "free_energies": "A free energy adds to each method's energy the zero-point and thermal terms of a rigid rotor and harmonic oscillator, with Grimme's free-rotor entropy for soft modes, at 1 mol/L. Each state is the lowest arrangement that was found for it, with no symmetry number or entropy of conformers, so values are for one bond. Changes of conformer and of hydrogen bonds, the moves of protons away from an intermediate's centre or within the reactants' and products' complexes, and a metal's uptake of water are all taken to be fast.", "barriers_and_rates": "The barrier is the largest rise in free energy along the path, from the separate reactants, their complex, or any intermediate that is reached before that rise's top. B3LYP-D4, with estimated thermal terms, judges which minima off the path are so reached. But where such a minimum seemed deep enough to raise the barrier, and its way in lay within about 30 kJ/mol of that top, ωB97M-V at 25 °C settles it for all methods. Every method's barrier is along the path that is lowest by ωB97M-V, which needn't be its own lowest. Rates are Eyring's, with no tunnelling or recrossing. The continuum is that of pure water at 25 °C at every temperature, which is a rough stand-in for a hot or concentrated bath, and its own entropy is counted in the energy. Bringing molecules together costs a gas's entropy here, so a barrier from the separate reactants probably grows too fast with temperature, by roughly 15 kJ/mol in 100 K, and these rates give no reliable activation energy."}, "known_errors": "These calculations missed their check against measurements, in every method. On 31 measured rates of molecules in water, ωB97M-V's barriers are 13 kJ/mol (17%) off on average, which is over a hundredfold in rate. It orders 49 of 53 clearly different pairs of molecules' rates rightly, but its differences are about as far off as the measured ones are large. Against 19 etch rates of Si, Ge and their compounds, each taken as one site's barrier, it's 27 kJ/mol (30%) off, and orders only 16 of 21 clear pairs rightly, so it doesn't predict selectivities. Its 22 activation energies are 30 kJ/mol (51%) too low on average. No molecule tested an oxidation, fluoride's attack on Si, or any bond of Si or Ge but Si–O, and nothing tested HfO₂, ZrO₂, a low-k film or any III–V compound but AlN. In our own tests, three new searches in place of the one, with an earlier and less thorough way of following them up, moved 102 barriers by 4 kJ/mol (6%) on average, 13 of them by over 10, and by at most 26. Converging and vibrating the structures again in a triple-zeta basis on every atom moved 21 smaller cases' barriers by 1.2 kJ/mol (1.4%) on average, and by at most 4. The forces leave out the grid's response. Adding it, on a finer grid, moved 34 structures' free energies by 0.3 kJ/mol on average (0.4% of a typical barrier), and by at most 3.", "separate_reactants": {"about": "The zero of every level is the cluster alone at 1 mol/L, and the etchant together with its waters at 13.8 mol/L, which is pure water's 55.3 shared among such clusters, each in the continuum.", "cluster": {"centre": "B2", "centre's_charge": 0.92, "centre's_neighbours": [{"atoms": "B2–N4", "group": "NH(Si), which leaves", "length_ang": 1.428, "bond_order": 1.04, "charge": -1.04, "hydrogen_bonds_accepted": 0}, {"atoms": "B2–O1", "group": "OH", "length_ang": 1.381, "bond_order": 0.98, "charge": -0.75, "hydrogen_bonds_accepted": 0, "angle_from_the_leaving_atom": 118}, {"atoms": "B2–O3", "group": "OH", "length_ang": 1.379, "bond_order": 0.99, "charge": -0.75, "hydrogen_bonds_accepted": 0, "angle_from_the_leaving_atom": 124}], "highest_filled_eV": -9.938, "lowest_empty_eV": 0.649}, "etchant_with_its_waters": {"molecules": "4 H₂O", "highest_filled_eV": -11.552}}, "mechanism": "associative: the centre takes a new group, and the bond breaks afterwards", "lowest_path_found": [{"point": "the reactants' complex", "molecules": "BSiH₆NO₂ + 4 H₂O", "free_energy_at_25_C_kJ_per_mol": {"ωB97M-V": 14.5, "PBE0-D3(BJ)": 11.2, "r²SCAN-D4": 10.3, "LC-ωPBE-D3(BJ)": 16.8, "CCSD(T)": 15.3, "ωB97M-V in C-PCM": 12.7}, "energy_without_thermal_terms_by_ωB97M-V_kJ_per_mol": -28.5, "centre": "B2", "centre's_charge": 0.88, "centre's_neighbours": [{"atoms": "B2–N4", "group": "NH(Si), which leaves", "length_ang": 1.434, "bond_order": 1.03, "charge": -1.03, "hydrogen_bonds_accepted": 0}, {"atoms": "B2–O1", "group": "OH", "length_ang": 1.383, "bond_order": 0.98, "charge": -0.73, "hydrogen_bonds_accepted": 1, "angle_from_the_leaving_atom": 118}, {"atoms": "B2–O3", "group": "OH", "length_ang": 1.372, "bond_order": 1.02, "charge": -0.76, "hydrogen_bonds_accepted": 0, "angle_from_the_leaving_atom": 118}]}, {"point": "saddle 1", "what": "Between the two ends of its descents, B2–O7 forms.", "unstable_mode_per_cm": "208i", "that_mode_mostly_changes": ["B2–O7"], "free_energy_at_25_C_kJ_per_mol": {"ωB97M-V": 65.6, "PBE0-D3(BJ)": 66.0, "r²SCAN-D4": 61.9, "LC-ωPBE-D3(BJ)": 67.6, "CCSD(T)": 71.7, "ωB97M-V in C-PCM": 68.6}, "energy_without_thermal_terms_by_ωB97M-V_kJ_per_mol": 14.4, "note": "By ωB97M-V, with the thermal terms, it lies under a neighbouring minimum, and so is no barrier from that side.", "centre": "B2", "centre's_charge": 0.86, "centre's_neighbours": [{"atoms": "B2–N4", "group": "NH(Si), which leaves", "length_ang": 1.481, "bond_order": 0.9, "charge": -1.04, "hydrogen_bonds_accepted": 1}, {"atoms": "B2–O1", "group": "OH", "length_ang": 1.406, "bond_order": 0.94, "charge": -0.77, "hydrogen_bonds_accepted": 0, "angle_from_the_leaving_atom": 121}, {"atoms": "B2–O3", "group": "OH", "length_ang": 1.413, "bond_order": 0.89, "charge": -0.73, "hydrogen_bonds_accepted": 1, "angle_from_the_leaving_atom": 114}, {"atoms": "B2–O7", "group": "OH₂", "length_ang": 1.939, "bond_order": 0.31, "charge": -0.68, "hydrogen_bonds_accepted": 0, "angle_from_the_leaving_atom": 102}]}, {"point": "intermediate 1", "what": "an adduct", "molecules": "BSiH₈NO₃ + 3 H₂O", "free_energy_at_25_C_kJ_per_mol": {"ωB97M-V": 66.3, "PBE0-D3(BJ)": 63.0, "r²SCAN-D4": 59.4, "LC-ωPBE-D3(BJ)": 64.0, "CCSD(T)": 72.1, "ωB97M-V in C-PCM": 70.5}, "energy_without_thermal_terms_by_ωB97M-V_kJ_per_mol": 12.0, "centre": "B2", "centre's_charge": 0.85, "centre's_neighbours": [{"atoms": "B2–N4", "group": "NH(Si), which leaves", "length_ang": 1.514, "bond_order": 0.84, "charge": -1.04, "hydrogen_bonds_accepted": 1}, {"atoms": "B2–O1", "group": "OH", "length_ang": 1.439, "bond_order": 0.88, "charge": -0.8, "hydrogen_bonds_accepted": 0, "angle_from_the_leaving_atom": 118}, {"atoms": "B2–O3", "group": "OH₂", "length_ang": 1.643, "bond_order": 0.52, "charge": -0.62, "hydrogen_bonds_accepted": 0, "angle_from_the_leaving_atom": 105}, {"atoms": "B2–O6", "group": "OH", "length_ang": 1.445, "bond_order": 0.83, "charge": -0.74, "hydrogen_bonds_accepted": 1, "angle_from_the_leaving_atom": 110}]}, {"point": "saddle 2", "what": "Between the two ends of its descents, H19 moves from O7 to N4, H22 moves from O9 to O7 and H23 moves from O3 to O9.", "unstable_mode_per_cm": "836i", "that_mode_mostly_changes": ["O9–H22", "O7–H22"], "free_energy_at_25_C_kJ_per_mol": {"ωB97M-V": 85.6, "PBE0-D3(BJ)": 72.0, "r²SCAN-D4": 64.1, "LC-ωPBE-D3(BJ)": 76.7, "CCSD(T)": 96.1, "ωB97M-V in C-PCM": 90.6}, "energy_without_thermal_terms_by_ωB97M-V_kJ_per_mol": 38.5, "centre": "B2", "centre's_charge": 0.84, "centre's_neighbours": [{"atoms": "B2–N4", "group": "NH(Si), which leaves", "length_ang": 1.564, "bond_order": 0.74, "charge": -1.0, "hydrogen_bonds_accepted": 1}, {"atoms": "B2–O1", "group": "OH", "length_ang": 1.468, "bond_order": 0.83, "charge": -0.81, "hydrogen_bonds_accepted": 0, "angle_from_the_leaving_atom": 114}, {"atoms": "B2–O3", "group": "OH", "length_ang": 1.489, "bond_order": 0.76, "charge": -0.76, "hydrogen_bonds_accepted": 1, "angle_from_the_leaving_atom": 108}, {"atoms": "B2–O6", "group": "OH", "length_ang": 1.489, "bond_order": 0.75, "charge": -0.77, "hydrogen_bonds_accepted": 1, "angle_from_the_leaving_atom": 105}], "other_changing_bonds": [{"atoms": "O3–H23", "length_ang": 1.593, "bond_order": 0.16}, {"atoms": "N4–H19", "length_ang": 1.51, "bond_order": 0.25}, {"atoms": "O7–H19", "length_ang": 1.084, "bond_order": 0.58}, {"atoms": "O7–H22", "length_ang": 1.21, "bond_order": 0.42}, {"atoms": "O9–H22", "length_ang": 1.21, "bond_order": 0.42}]}, {"point": "intermediate 2", "what": "an adduct", "molecules": "BSiH₈NO₃ + 3 H₂O", "free_energy_at_25_C_kJ_per_mol": {"ωB97M-V": 21.6, "PBE0-D3(BJ)": 19.6, "r²SCAN-D4": 18.7, "LC-ωPBE-D3(BJ)": 17.4, "CCSD(T)": 24.3, "ωB97M-V in C-PCM": 24.8}, "energy_without_thermal_terms_by_ωB97M-V_kJ_per_mol": -33.8, "centre": "B2", "centre's_charge": 0.87, "centre's_neighbours": [{"atoms": "B2–N4", "group": "NH₂(Si), which leaves", "length_ang": 1.646, "bond_order": 0.58, "charge": -0.86, "hydrogen_bonds_accepted": 0}, {"atoms": "B2–O1", "group": "OH", "length_ang": 1.449, "bond_order": 0.84, "charge": -0.8, "hydrogen_bonds_accepted": 0, "angle_from_the_leaving_atom": 109}, {"atoms": "B2–O3", "group": "OH", "length_ang": 1.459, "bond_order": 0.81, "charge": -0.76, "hydrogen_bonds_accepted": 1, "angle_from_the_leaving_atom": 103}, {"atoms": "B2–O8", "group": "OH", "length_ang": 1.456, "bond_order": 0.81, "charge": -0.76, "hydrogen_bonds_accepted": 1, "angle_from_the_leaving_atom": 109}]}, {"point": "saddle 3", "what": "Between the two ends of its descents, B2–N4 breaks.", "unstable_mode_per_cm": "255i", "that_mode_mostly_changes": ["B2–N4"], "free_energy_at_25_C_kJ_per_mol": {"ωB97M-V": 29.1, "PBE0-D3(BJ)": 30.4, "r²SCAN-D4": 25.4, "LC-ωPBE-D3(BJ)": 31.3, "CCSD(T)": 34.1, "ωB97M-V in C-PCM": 32.8}, "energy_without_thermal_terms_by_ωB97M-V_kJ_per_mol": -19.4, "centre": "B2", "centre's_charge": 0.92, "centre's_neighbours": [{"atoms": "B2–N4", "group": "NH₂(Si), which leaves", "length_ang": 2.12, "bond_order": 0.26, "charge": -0.94, "hydrogen_bonds_accepted": 0}, {"atoms": "B2–O1", "group": "OH", "length_ang": 1.388, "bond_order": 0.96, "charge": -0.79, "hydrogen_bonds_accepted": 0, "angle_from_the_leaving_atom": 101}, {"atoms": "B2–O3", "group": "OH", "length_ang": 1.403, "bond_order": 0.93, "charge": -0.78, "hydrogen_bonds_accepted": 0, "angle_from_the_leaving_atom": 100}, {"atoms": "B2–O6", "group": "OH", "length_ang": 1.415, "bond_order": 0.88, "charge": -0.74, "hydrogen_bonds_accepted": 1, "angle_from_the_leaving_atom": 99}]}, {"point": "the products' complex", "molecules": "BH₃O₃ + SiH₅N + 3 H₂O", "free_energy_at_25_C_kJ_per_mol": {"ωB97M-V": -3.2, "PBE0-D3(BJ)": -7.4, "r²SCAN-D4": -9.7, "LC-ωPBE-D3(BJ)": -2.4, "CCSD(T)": 0.6, "ωB97M-V in C-PCM": -2.1}, "energy_without_thermal_terms_by_ωB97M-V_kJ_per_mol": -47.7, "centre": "B2", "centre's_charge": 0.95, "centre's_neighbours": [{"atoms": "B2–N4", "group": "NH₂(Si), which leaves", "length_ang": 3.751, "bond_order": 0, "charge": -1.0, "hydrogen_bonds_accepted": 1}, {"atoms": "B2–O1", "group": "OH", "length_ang": 1.369, "bond_order": 1.0, "charge": -0.76, "hydrogen_bonds_accepted": 0}, {"atoms": "B2–O3", "group": "OH", "length_ang": 1.366, "bond_order": 1.02, "charge": -0.78, "hydrogen_bonds_accepted": 0}, {"atoms": "B2–O9", "group": "OH", "length_ang": 1.381, "bond_order": 0.98, "charge": -0.76, "hydrogen_bonds_accepted": 0}], "imaginary_modes_counted_as_real_per_cm": ["12i"]}], "barrier": {"at_25_C_kJ_per_mol": {"ωB97M-V": 85.6, "PBE0-D3(BJ)": 72.0, "r²SCAN-D4": 64.1, "LC-ωPBE-D3(BJ)": 76.7, "CCSD(T)": 96.1, "ωB97M-V in C-PCM": 90.6}, "range_over_the_methods_kJ_per_mol": 32.0, "that_range_as_percent_of_ωB97M-V's_barrier": 37, "by_ωB97M-V_it_runs": "from the separate reactants to saddle 2", "its_parts_by_ωB97M-V_kJ_per_mol": {"energy_in_a_vacuum": 28.2, "the_continuum": 10.4, "zero_point_energy": -2.7, "thermal_enthalpy": -6.3, "minus_T_times_entropy": 56.1}, "the_same_rise_by_the_structures'_B3LYP-D4_kJ_per_mol": 79.7}, "rates": [{"celsius": 25, "barrier_by_ωB97M-V_kJ_per_mol": 85.6, "log10_of_the_rate_per_second_in_pure_water": {"ωB97M-V": -2.2, "PBE0-D3(BJ)": 0.2, "r²SCAN-D4": 1.6, "LC-ωPBE-D3(BJ)": -0.6, "CCSD(T)": -4.0, "ωB97M-V in C-PCM": -3.1}}, {"celsius": 80, "barrier_by_ωB97M-V_kJ_per_mol": 96.1, "log10_of_the_rate_per_second_in_pure_water": {"ωB97M-V": -1.3, "PBE0-D3(BJ)": 0.7, "r²SCAN-D4": 1.8, "LC-ωPBE-D3(BJ)": 0.0, "CCSD(T)": -2.9, "ωB97M-V in C-PCM": -2.1}}, {"celsius": 160, "barrier_by_ωB97M-V_kJ_per_mol": 111.4, "log10_of_the_rate_per_second_in_pure_water": {"ωB97M-V": -0.5, "PBE0-D3(BJ)": 1.2, "r²SCAN-D4": 2.1, "LC-ωPBE-D3(BJ)": 0.6, "CCSD(T)": -1.8, "ωB97M-V in C-PCM": -1.1}}], "another_path": {"mechanism": "associative: the centre takes a new group, and the bond breaks afterwards", "points": ["the reactants' complex", "saddle 1", "intermediate 1", {"point": "saddle 4", "what": "Between the two ends of its descents, H21 moves from O1 to O6.", "unstable_mode_per_cm": "385i", "that_mode_mostly_changes": ["O1–H21", "O6–H21"], "free_energy_at_25_C_kJ_per_mol": {"ωB97M-V": 81.6, "PBE0-D3(BJ)": 71.9, "r²SCAN-D4": 66.1, "LC-ωPBE-D3(BJ)": 75.7, "CCSD(T)": 89.4, "ωB97M-V in C-PCM": 88.0}, "energy_without_thermal_terms_by_ωB97M-V_kJ_per_mol": 33.2, "note": "By ωB97M-V, with the thermal terms, it lies under a neighbouring minimum, and so is no barrier from that side.", "centre": "B2", "centre's_charge": 0.85, "centre's_neighbours": [{"atoms": "B2–N4", "group": "NH(Si), which leaves", "length_ang": 1.546, "bond_order": 0.79, "charge": -1.05, "hydrogen_bonds_accepted": 1}, {"atoms": "B2–O1", "group": "OH", "length_ang": 1.515, "bond_order": 0.68, "charge": -0.68, "hydrogen_bonds_accepted": 1, "angle_from_the_leaving_atom": 108}, {"atoms": "B2–O3", "group": "OH", "length_ang": 1.469, "bond_order": 0.81, "charge": -0.81, "hydrogen_bonds_accepted": 0, "angle_from_the_leaving_atom": 114}, {"atoms": "B2–O8", "group": "OH", "length_ang": 1.482, "bond_order": 0.78, "charge": -0.77, "hydrogen_bonds_accepted": 1, "angle_from_the_leaving_atom": 111}], "other_changing_bonds": [{"atoms": "O1–H21", "length_ang": 1.268, "bond_order": 0.36}, {"atoms": "O6–H21", "length_ang": 1.157, "bond_order": 0.47}]}, {"point": "intermediate 3", "what": "an adduct", "molecules": "BSiH₇NO₃⁻ + H₃O⁺ + 2 H₂O", "free_energy_at_25_C_kJ_per_mol": {"ωB97M-V": 85.6, "PBE0-D3(BJ)": 76.5, "r²SCAN-D4": 70.1, "LC-ωPBE-D3(BJ)": 80.1, "CCSD(T)": 93.5, "ωB97M-V in C-PCM": 91.5}, "energy_without_thermal_terms_by_ωB97M-V_kJ_per_mol": 33.8, "centre": "B2", "centre's_charge": 0.84, "centre's_neighbours": [{"atoms": "B2–N4", "group": "NH(Si), which leaves", "length_ang": 1.544, "bond_order": 0.78, "charge": -1.03, "hydrogen_bonds_accepted": 1}, {"atoms": "B2–O1", "group": "OH", "length_ang": 1.51, "bond_order": 0.7, "charge": -0.72, "hydrogen_bonds_accepted": 1, "angle_from_the_leaving_atom": 106}, {"atoms": "B2–O3", "group": "OH", "length_ang": 1.466, "bond_order": 0.83, "charge": -0.82, "hydrogen_bonds_accepted": 0, "angle_from_the_leaving_atom": 111}, {"atoms": "B2–O8", "group": "OH", "length_ang": 1.487, "bond_order": 0.77, "charge": -0.77, "hydrogen_bonds_accepted": 1, "angle_from_the_leaving_atom": 112}]}, {"point": "saddle 5", "what": "Between the two ends of its descents, H12 moves from O7 to N4 and H17 moves from O6 to O7.", "unstable_mode_per_cm": "824i", "that_mode_mostly_changes": ["O7–H17", "O6–H17"], "free_energy_at_25_C_kJ_per_mol": {"ωB97M-V": 87.6, "PBE0-D3(BJ)": 75.2, "r²SCAN-D4": 66.5, "LC-ωPBE-D3(BJ)": 79.5, "CCSD(T)": 97.4, "ωB97M-V in C-PCM": 92.9}, "energy_without_thermal_terms_by_ωB97M-V_kJ_per_mol": 42.1, "centre": "B2", "centre's_charge": 0.84, "centre's_neighbours": [{"atoms": "B2–N4", "group": "NH(Si), which leaves", "length_ang": 1.563, "bond_order": 0.74, "charge": -1.0, "hydrogen_bonds_accepted": 1}, {"atoms": "B2–O1", "group": "OH", "length_ang": 1.49, "bond_order": 0.74, "charge": -0.76, "hydrogen_bonds_accepted": 1, "angle_from_the_leaving_atom": 106}, {"atoms": "B2–O3", "group": "OH", "length_ang": 1.468, "bond_order": 0.83, "charge": -0.82, "hydrogen_bonds_accepted": 0, "angle_from_the_leaving_atom": 109}, {"atoms": "B2–O8", "group": "OH", "length_ang": 1.487, "bond_order": 0.77, "charge": -0.78, "hydrogen_bonds_accepted": 1, "angle_from_the_leaving_atom": 111}], "other_changing_bonds": [{"atoms": "N4–H12", "length_ang": 1.51, "bond_order": 0.26}, {"atoms": "O6–H17", "length_ang": 1.204, "bond_order": 0.43}, {"atoms": "O7–H12", "length_ang": 1.084, "bond_order": 0.58}, {"atoms": "O7–H17", "length_ang": 1.221, "bond_order": 0.41}]}, "intermediate 2", "saddle 3", "the products' complex"], "barrier_at_25_C_kJ_per_mol": {"ωB97M-V": 87.6, "PBE0-D3(BJ)": 76.5, "r²SCAN-D4": 70.1, "LC-ωPBE-D3(BJ)": 80.1, "CCSD(T)": 97.4, "ωB97M-V in C-PCM": 92.9}}, "net_reaction": {"about": "That bond's reaction with the neutral reagent, between separate molecules in the continuum with no explicit water, each at 1 mol/L but for water, which is pure. Against eight measured equilibria, ωB97M-V's net reactions are 28 kJ/mol (109%) too favourable for the four in which HF replaces a borate's OH, and 6 (47%) off on average for the rest.", "smiles": "O + OB(O)N[SiH3] >> N[SiH3] + OB(O)O", "free_energy_at_25_C_kJ_per_mol": {"ωB97M-V": -26.4, "PBE0-D3(BJ)": -25.3, "r²SCAN-D4": -28.5, "LC-ωPBE-D3(BJ)": -24.4, "CCSD(T)": -24.3, "ωB97M-V in C-PCM": -29.8}, "energy_without_thermal_terms_by_ωB97M-V_kJ_per_mol": -13.0}, "other_saddles_or_held_points": {"about": "These are the structures' own B3LYP-D4 energies, with no thermal terms, above the reactants' complex. None is on the paths above.", "list": [{"between": ["intermediate 1", "an adduct"], "is_a_saddle": true, "energy_kJ_per_mol": 73.8, "changing_bonds_ang": ["N–H 1.21", "O–H 1.33"]}, {"between": ["intermediate 2", "an adduct"], "is_a_saddle": true, "energy_kJ_per_mol": 74.1, "changing_bonds_ang": ["O–H 1.31", "O–H 1.13", "O–H 1.38", "O–H 1.09"]}]}, "starts_in_the_search": 9924, "series": ["B(OH)₂ bound to a bridge, in which what changes is the group that leaves", "B(OH)₂–NHSiH₃ with each etchant"], "structures_ang": {"the separate cluster": ["O 1.033 0.781 1.234", "B 0.851 0.664 -0.129", "O 1.711 1.351 -0.960", "N -0.219 -0.163 -0.589", "Si -1.334 -1.045 0.408", "H 1.776 1.355 1.473", "H 1.533 1.232 -1.905", "H -0.339 -0.240 -1.598", "H -2.102 -0.143 1.303", "H -0.638 -2.041 1.262", "H -2.271 -1.749 -0.499"], "the reactants' complex": ["O -0.947 0.388 -0.196", "B -0.242 -0.161 -1.252", "O 1.015 0.244 -1.627", "N -0.857 -1.217 -2.002", "Si -0.151 -2.073 -3.331", "O 2.253 2.134 -0.117", "O -0.262 0.481 3.623", "O -1.639 -1.226 1.959", "O 0.118 2.209 1.567", "H -0.503 1.104 0.318", "H 1.445 0.938 -1.066", "H -0.730 -0.217 3.099", "H 1.107 -2.762 -2.944", "H 0.170 -1.171 -4.469", "H -1.137 -3.085 -3.782", "H 1.578 2.226 0.598", "H 3.041 1.775 0.319", "H 0.558 0.063 3.928", "H -0.372 3.027 1.740", "H -1.436 -0.735 1.129", "H -1.794 -1.490 -1.712", "H 0.019 1.646 2.380", "H -1.234 -2.099 1.838"], "saddle 1": ["O 0.518 0.842 2.696", "B 0.095 0.507 1.398", "O -0.732 1.469 0.776", "N -0.236 -0.890 1.033", "Si -1.867 -1.338 0.629", "O 1.501 0.650 -2.190", "O 1.792 0.751 0.493", "O -1.038 1.730 -1.948", "O 0.964 -1.940 -1.389", "H 0.950 0.110 3.158", "H -0.661 2.341 1.190", "H 0.239 -1.577 1.622", "H -1.926 -2.820 0.593", "H -2.881 -0.852 1.604", "H -2.235 -0.806 -0.706", "H 0.594 1.034 -2.240", "H 1.350 -0.319 -2.099", "H 1.721 0.783 -0.503", "H 2.182 1.600 0.758", "H -0.991 1.630 -0.967", "H -1.727 1.107 -2.225", "H 1.755 -2.446 -1.151", "H 0.633 -1.567 -0.534"], "intermediate 1": ["O 0.309 -1.017 -2.612", "B 0.248 -0.537 -1.256", "O -0.178 -1.868 -0.392", "N -0.798 0.502 -0.914", "Si -0.360 2.180 -0.951", "O 1.549 -0.100 -0.804", "O -1.940 0.352 1.690", "O 2.155 0.105 1.835", "O -0.025 -1.532 2.157", "H -0.568 -1.196 -2.978", "H 0.338 -2.648 -0.654", "H -1.691 0.313 -1.373", "H 0.459 2.533 0.235", "H 0.405 2.590 -2.161", "H -1.613 2.978 -0.913", "H 2.263 -0.566 -1.263", "H 0.776 -0.953 2.203", "H -2.849 0.037 1.577", "H -1.559 0.381 0.769", "H 1.960 0.100 0.863", "H 1.995 1.017 2.120", "H -0.781 -0.896 2.193", "H -0.096 -1.774 0.629"], "saddle 2": ["O 0.620 -1.061 -2.489", "B 0.346 -0.672 -1.100", "O -0.054 -1.917 -0.389", "N -0.815 0.366 -0.957", "Si -0.414 2.050 -1.199", "O 1.537 -0.022 -0.484", "O -1.919 0.203 1.385", "O 1.769 0.152 2.180", "O -0.354 -1.464 2.142", "H 0.953 -0.313 -3.004", "H 0.517 -2.653 -0.652", "H -1.593 0.082 -1.559", "H -1.678 2.791 -1.452", "H 0.217 2.605 0.021", "H 0.494 2.285 -2.353", "H 2.349 -0.440 -0.804", "H 0.450 -0.901 2.341", "H -2.814 -0.159 1.281", "H -1.491 0.285 0.392", "H 1.546 1.052 2.459", "H 1.705 0.161 1.182", "H -1.198 -0.643 1.864", "H -0.174 -1.787 1.194"], "intermediate 2": ["O 0.436 0.034 -2.645", "B 0.016 0.343 -1.293", "O 0.192 1.734 -0.889", "N 0.985 -0.474 -0.243", "Si 1.259 -2.211 -0.646", "O 0.196 2.535 1.713", "O -2.498 -0.672 1.287", "O -1.357 -0.102 -1.105", "O -0.062 -0.126 2.492", "H 1.302 0.414 -2.850", "H -0.367 2.317 -1.424", "H 1.888 0.019 -0.210", "H -0.028 -2.778 -1.092", "H 2.289 -2.272 -1.701", "H 1.730 -2.879 0.586", "H 0.039 0.844 2.357", "H 1.061 2.935 1.887", "H -3.193 -0.015 1.448", "H -2.122 -0.439 0.399", "H -1.602 -0.794 -1.734", "H 0.216 2.284 0.753", "H -0.980 -0.318 2.190", "H 0.601 -0.380 0.721"], "saddle 3": ["O 1.141 1.134 1.172", "B -0.172 0.897 1.556", "O -0.863 1.940 2.191", "N -1.137 0.892 -0.332", "Si -0.484 2.109 -1.420", "O -0.528 -0.405 1.979", "O 2.484 -0.778 -0.246", "O -0.865 -2.579 0.314", "O 0.528 -1.770 -1.883", "H 1.585 0.385 0.707", "H -0.491 2.808 1.982", "H -2.125 1.019 -0.100", "H 0.854 1.660 -1.857", "H -1.339 2.316 -2.618", "H -0.396 3.388 -0.679", "H -1.035 -0.061 -0.690", "H -1.384 -0.409 2.432", "H 2.786 -1.523 0.295", "H 1.835 -1.171 -0.883", "H -0.460 -3.349 0.742", "H -0.695 -1.825 0.928", "H -0.011 -2.153 -1.145", "H 0.772 -2.524 -2.442"], "the products' complex": ["O -1.717 0.365 0.801", "B -1.876 -0.966 1.078", "O -1.691 -1.993 0.197", "N 1.368 0.894 1.361", "Si 1.965 -0.703 0.997", "O -0.875 -1.368 -2.304", "O -0.940 1.271 -1.664", "O 1.371 2.466 -0.948", "O -2.242 -1.256 2.378", "H -1.475 0.610 -0.124", "H -1.394 -1.743 -0.717", "H 1.824 1.368 2.144", "H 1.535 -1.752 1.961", "H 1.474 -1.086 -0.348", "H 3.446 -0.634 0.997", "H 0.354 0.960 1.486", "H -0.831 -0.387 -2.199", "H 1.478 1.933 -0.110", "H -1.527 1.894 -2.119", "H 2.129 2.226 -1.502", "H 0.045 -1.651 -2.411", "H -2.329 -2.207 2.536", "H -0.091 1.760 -1.490"], "saddle 4": ["O -1.273 0.528 0.722", "B -0.248 -0.553 0.995", "O -0.307 -0.748 2.450", "N 1.127 -0.058 0.491", "Si 2.159 0.840 1.552", "O -1.647 0.997 -1.626", "O 0.907 1.478 -1.845", "O -0.679 -1.756 0.245", "O -1.648 -1.554 -2.244", "H -2.104 0.349 1.188", "H 0.308 -1.438 2.735", "H 1.021 0.975 -0.982", "H 3.341 1.321 0.788", "H 2.682 0.082 2.724", "H 1.417 2.016 2.071", "H 1.621 -0.790 -0.024", "H -0.713 1.291 -1.872", "H -1.295 -1.728 -1.326", "H 1.183 2.388 -1.654", "H -0.085 -2.504 0.398", "H -1.518 0.788 -0.495", "H -2.512 -1.991 -2.279", "H -1.739 0.069 -2.010"], "intermediate 3": ["O -0.054 -0.585 -1.327", "B 0.687 -0.964 -0.068", "O 1.659 -2.029 -0.335", "N 1.404 0.319 0.404", "Si 2.439 1.205 -0.669", "O -1.977 0.884 -0.815", "O -0.570 2.172 0.912", "O -0.335 -1.427 0.909", "O -2.945 -0.902 0.805", "H -0.327 -1.371 -1.823", "H 1.211 -2.875 -0.471", "H 0.173 1.490 0.816", "H 3.250 2.156 0.136", "H 1.626 1.985 -1.636", "H 3.382 0.369 -1.464", "H 1.843 0.166 1.316", "H -1.529 1.502 -0.132", "H -1.997 -1.204 0.903", "H -0.910 2.062 1.813", "H 0.074 -1.811 1.697", "H -2.532 0.251 -0.249", "H -3.417 -1.644 0.398", "H -1.153 0.250 -1.117"], "saddle 5": ["O -0.010 -0.613 -1.356", "B 0.682 -0.953 -0.080", "O 1.708 -1.987 -0.261", "N 1.362 0.369 0.403", "Si 2.429 1.222 -0.687", "O -1.995 0.969 -0.801", "O -0.586 2.012 0.862", "O -0.352 -1.411 0.885", "O -2.981 -0.894 0.835", "H -0.274 -1.415 -1.828", "H 1.297 -2.851 -0.403", "H 0.250 1.332 0.742", "H 3.238 2.182 0.107", "H 1.623 1.984 -1.671", "H 3.360 0.340 -1.438", "H 1.818 0.204 1.306", "H -1.369 1.553 0.045", "H -2.025 -1.174 0.896", "H -0.946 1.863 1.751", "H 0.047 -1.785 1.682", "H -2.566 0.342 -0.273", "H -3.446 -1.644 0.435", "H -1.262 0.353 -1.149"]}, "run_times": ["search by a learned potential (OrbMol-v2) plus a model of solvation, 3 runs (11 to 23 atoms): 104 to 1,219 s each on 16 vCPUs (AMD EPYC).", "convergence of saddles, with the descents to their ends, by B3LYP-D4 in C-PCM water, in PySCF, 7 runs (23 atoms): 225 to 467 s each on 8 vCPUs (AMD EPYC, Intel Xeon).", "relaxation of the lowest candidates by B3LYP-D4 in C-PCM water, in PySCF, 6 runs (23 atoms): 37 to 289 s each on 8 vCPUs (AMD EPYC, Intel Xeon).", "vibrations by B3LYP-D4 in C-PCM water, in PySCF, 10 runs (23 atoms): 319 to 640 s each on 16 vCPUs (AMD EPYC, Intel Xeon).", "def2-TZVPD single points in PySCF, in four functionals in SMD water, and in ωB97M-V also in C-PCM and a vacuum, 18 runs (3 to 23 atoms): 18 to 1,029 s each on 4 vCPUs (AMD EPYC, Intel Xeon).", "relaxation of the lowest candidates by B3LYP-D4 in C-PCM water, in PySCF, 5 runs (3 to 12 atoms): 17 to 133 s each on 4 vCPUs (AMD EPYC).", "vibrations by B3LYP-D4 in C-PCM water, in PySCF, 5 runs (3 to 12 atoms): 7 to 235 s each on 4 vCPUs (AMD EPYC, Intel Xeon).", "search by a learned potential (OrbMol-v2) plus a model of solvation, 3 runs (3 to 7 atoms): 10 to 184 s each on 4 vCPUs (AMD EPYC)."]}